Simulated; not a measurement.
{"formula": "Tl2AgRuCl6", "space_group": "C2/m", "property": "magnetic ground state among collinear orders", "method": {"name": "r²SCAN+rVV10", "program": "dft", "known_error": "On insulators without a U in our tests, it told rightly whether a magnet has a net moment or is an antiferromagnet in 124 of 135, missed measured ordered moments by 0.4 μB on average, and gave an order to 9 of 22 that really have none. Its competing phases and elements may have used any of our builds. Put on one zero, their energies agreed within 0.13 meV per atom in nine of ten, but about one magnetic run in fifty ended in another state."}, "notes": ["The moments are spins alone, and a site's is that within a sphere whose radius is about 0.4 of its atom's shortest bond. That holds only a third to three quarters of a 4d or 5d ion's spin.", "A label such as Ru1 counts that element's sites, in the structure's order.", "The values with spin–orbit coupling rest on a further run, with no atom moved and the spins started along c. All the others leave it out.", "Without a U, the gap in r²SCAN+rVV10 of a compound with moments on an open d shell can be several times too narrow.", "The magnetic orders were compared without spin–orbit coupling, which is strong on Ru, and can change which is lowest."], "caution": "Some of these results are doubtful; see the notes after them.", "values": {"magnetic_order": "antiferromagnetic", "kind_of_order_is_decided_in_this_method": true, "net_moment_μB_per_formula_unit": 0.0, "site_moments_μB": {"Ru1": [0.73, -0.73], "Ru2": [0.7, -0.7]}, "with_spin_orbit": {"sizes_of_spin_moments_μB": {"Ru": 0.71}}, "without_it_on_the_same_k_points": {"sizes_of_spin_moments_μB": {"Ru": 0.71}}, "list_of_orders": [{"order": "spins opposed in half of the Ru1–Ru1 pairs at 6.83 Å, all at 6.87 Å and none of the Ru1–Ru2 pairs at 7.23 Å", "energy_meV_per_magnetic_atom": -2.2}, {"order": "the ground state's order (spins opposed in all of the Ru1–Ru1 pairs at 6.83 Å, none at 6.87 Å and none of the Ru1–Ru2 pairs at 7.23 Å)", "energy_meV_per_magnetic_atom": -2.1}, {"order": "spins opposed in all of the Ru1–Ru1 pairs at 6.83 Å, none at 6.87 Å and all of the Ru1–Ru2 pairs at 7.23 Å", "energy_meV_per_magnetic_atom": -1.4}, {"order": "parallel spins", "energy_meV_per_magnetic_atom": 0}]}, "structure": {"cell": {"a": 11.809, "b": 6.873, "c": 12.86, "beta": 108.43}, "sites": [["Tl", "4i", 0.1326, 0, 0.4025], ["Tl", "4i", 0.3056, 0, 0.8639], ["Ag", "4i", 0.4077, 0, 0.2255], ["Ru", "2a", 0, 0, 0], ["Ru", "2d", 0, 0.5, 0.5], ["Cl", "4i", 0.165, 0, 0.1618], ["Cl", "4i", 0.3789, 0, 0.6177], ["Cl", "8j", 0.0946, 0.2396, 0.9236], ["Cl", "8j", 0.1204, 0.2566, 0.6118]], "relaxed_in": "r²SCAN+rVV10", "starting_structure": "a calculated one from the Alexandria database"}, "ground_state": {"method": "r²SCAN+rVV10", "program": "dft", "energy_above_hull_meV_per_atom": 18}, "notes_on_the_results": {"notes": ["By their coarse meshes of k-points, the list's energies can be several meV off.", "The crystal's relaxation began in space group R-3m with 20 atoms in the primitive cell, and didn't keep that symmetry.", "Spins are opposed in all of the Ru1–Ru1 pairs at 6.83 Å and in all of the Ru2–Ru2 pairs at 6.83 Å. The spins form alternating (1 0 −1) layers, 5.0 Å apart. With its spins parallel, the net moment is 1.00 μB per formula unit, which counts the spin outside the spheres too.", "This is the lowest state found from 31 collinear starts. The list's distances and energies, per Ru, are from rougher runs with fewer k-points, on one structure close to the final one. With the two compared states relaxed and with the full k-points, this state lies 2.1 meV per Ru below parallel spins. The order that is lowest in the list has no final run to set against this one, so the pattern of the opposed spins is in doubt. The list leaves out further states, from −1.3 up.", "Parallel spins gain 266 meV per Ru on leaving the crystal's symmetry, under which the electrons share a degenerate level's orbitals equally. That comes from filling some of those orbitals rather than others, together with the distortion, and mostly from the filling if the atoms hardly move. The comparison of the orders allows for it.", "The ground state's band edges weren't searched for again with spin–orbit coupling, so its gap with that may be too wide."]}}